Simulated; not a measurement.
{"step": "BH* → B* + H*", "face": "Mo(321)", "about": "Part of a network of reactions for the thermal atomic layer deposition of Mo on itself. The slab was cut from the crystal at rev-vdW-DF2's lattice (a = 3.149 Å), and is 8.2 Å thick, with its lowest 45% of atoms held. It has narrow (110) terraces, between close-packed steps. In rev-vdW-DF2's tests of this slab with Cl, CO and an adatom, a finer k-mesh than the energies' moved an energy of adsorption by up to 0.02 eV (0.9%), a wider cell (where the site was the same) by 0.010 eV (0.5%), and more held layers by 0.007 eV (0.4%), where the percentages are of those energies' mean size.", "method": "Plane-wave PAW DFT in our DFT code. rev-vdW-DF2 made the structures and vibrations, from starts that learned potentials proposed, and r²SCAN+rVV10, optB88-vdW and RPBE are single points on those structures. optB88-vdW is close kin to rev-vdW-DF2, so their agreement shows little, and RPBE has no dispersion, so it binds large fragments too weakly. A star marks what is adsorbed. Each fragment is alone in its cell on a clean face, where a film that grows is crowded and rough. Energies are electronic, with no zero-point energy unless they say so. The slab is Mo66, with its lowest 30 atoms held, in a cell of 1.11 nm² by 22.5 Å, with a dipole correction. Its k-mesh is 2×2 shifted for structures and 3×3 for energies, which are extrapolated from a Gaussian smearing of 0.2 eV. Each energy had a search for lower electronic states. rev-vdW-DF2's also tested for a magnet, and the other methods have spin only where it found one. Wavenumbers are with the slab held still, so by the reduced mass the stretch of a bond to one of its atoms is too low, by up to about half where that atom is much the lighter. Reactants and products are each at their lowest found, and apart, from runs that aren't among those timed here. Atoms count as bonded within 1.22 times the sum of their covalent radii plus 0.1 Å, and hollows of different stacking aren't told apart.", "search": "The learned potential PET-MAD began 18 scans and 40 guesses with the bonds half made, and refined the lowest, which it also tried at 24 other places. Another learned potential climbed from 32 copies of the lowest tops. DFT tried 2 of the lowest paths, and a lower one may exist. Moves between sites and conformers are taken to be faster than the step. One calculator jumped between all these structures, which is the likely cause of any warning on its trajectory's energy.", "known_errors": ["Against 15 barriers of small molecules on Ru, Rh, Ir and NiAl, derived from measurements (three are those of functionals that match molecular beams, one of them RPBE), the mean absolute error was 0.41 eV (46% of the mean size) in rev-vdW-DF2, 0.50 (55%) in r²SCAN+rVV10, 0.35 (39%) in optB88-vdW and 0.16 (18%) in RPBE. On average rev-vdW-DF2 put the 7 from the gas 0.56 eV (77%) too low, the 5 splittings on the surface 0.29 eV (31%) too low and the 3 recombinations 0.28 eV (22%) too high. In rev-vdW-DF2, 29 differences between them of over 0.2 eV (0.87 on average) were 58% off, and 86% had the right sign. So rev-vdW-DF2 missed our pass mark (0.2 eV and 25%, with differences under 50% off and 85% right in sign). RPBE met it. Trends between faces are barely tested. No measured case had a halogen, a precursor or a large ligand, or was on Mo or a silicide.", "A random 162 steps were searched again on PET-MAD alone, about three times as hard and from another seed. In rev-vdW-DF2 its top was over 0.1 eV lower (about 14% of a typical barrier) in 24, and that much higher in 11. Only 10 of the lower ones were converged saddles that lead to the products, and those were at most 0.5 eV lower.", "As a test of the program alone, VASP made r²SCAN+rVV10 single points on the same structures for 1099 steps of smaller fragments without spin. Its barriers differed from our DFT code's by a mean 0.004 eV (0.6% of their mean size), and by at most 0.03."], "outcome": "The top is a saddle that was converged on DFT's forces, with a negative curvature along its mode. DFT relaxations from its two sides gave the structures before and after it. Those could stop at 0.05 eV/Å, so either may be a shelf and no true minimum.", "top_above_the_reactants_eV": {"rev-vdW-DF2": 0.39, "r²SCAN+rVV10": 0.36, "optB88-vdW": 0.42, "RPBE": 0.39, "range": "0.06 eV, 15% of their mean size (0.06 eV without RPBE)"}, "reaction_energy_eV": {"rev-vdW-DF2": -0.02, "r²SCAN+rVV10": -0.1, "optB88-vdW": -0.02, "RPBE": -0.04, "range": "0.08 eV, of values near zero (0.08 eV without RPBE)", "signs": "too near zero to tell"}, "rates": {"about": "By transition-state theory, at kT/h over the highest in free energy of the top and the two sides, with no tunnelling, diffusion or count of equivalent paths. Where two fragments meet, a constant is per site, and is to be multiplied by both coverages. The adsorbate's atoms vibrate harmonically on a rigid slab, with imaginary modes and those under 50 cm⁻¹ raised to that, which understates the entropy of what is loosely bound.", "°C": [200, 300, 400], "forward": {"rev-vdW-DF2_zero_point_change_to_the_top_eV": -0.07, "rev-vdW-DF2_prefactor_over_the_top_at_300_°C_per_s": "8.0e+12", "log10_rate_constant_per_s": {"rev-vdW-DF2": [9.4, 10.1, 10.5], "r²SCAN+rVV10": [9.7, 10.3, 10.7], "optB88-vdW": [9.1, 9.8, 10.3], "RPBE": [9.5, 10.1, 10.6], "range": [0.6, 0.5, 0.4], "range_without_RPBE": [0.6, 0.5, 0.4]}}, "backward": {"rev-vdW-DF2_zero_point_change_to_the_top_eV": -0.04, "rev-vdW-DF2_prefactor_over_the_top_at_300_°C_per_s": "7.5e+12", "log10_rate_constant_per_s": {"rev-vdW-DF2": [8.9, 9.6, 10.1], "r²SCAN+rVV10": [8.3, 9.2, 9.8], "optB88-vdW": [8.5, 9.3, 9.9], "RPBE": [8.7, 9.4, 10.0], "range": [0.6, 0.4, 0.3], "range_without_RPBE": [0.6, 0.4, 0.3]}}}, "in_rev-vdW-DF2": {"apart": {"BH*": "B to 4 Mo; H to 1 Mo", "B*": "B to 4 Mo", "H*": "H to 2 Mo"}, "along_the_path": {"before": {"eV_against_the_top_on_the_structures_mesh": -0.4, "parting_B1–H2_Å": 1.27, "bonded": "B to 4 Mo; H to 1 Mo"}, "top": {"eV_against_the_top_on_the_structures_mesh": 0.0, "parting_B1–H2_Å": 1.79, "bonded": "B to 4 Mo; H to 2 Mo"}, "after": {"eV_against_the_top_on_the_structures_mesh": -0.33, "parting_B1–H2_Å": 2.98, "bonded": "B to 4 Mo; H to 2 Mo"}}, "at_the_top": {"bonds_to_the_slab_Å": {"B1–Mo(s)": [2.15, 2.28, 2.28, 2.35], "H2–Mo(s)": [1.87, 2.12]}, "bader_charge_e": -0.94, "bader_charges_e": {"B1": -0.58, "H2": -0.36}, "work_function_eV": {"clean": 4.45, "with_it": 4.57}, "d_band_centre_of_the_bonded_atoms_when_clean_eV": -0.19, "largest_move_of_a_slab_atom_Å": 0.17, "wavenumbers_cm-1": "749i 335 382 509 750 1360", "structure_Å": "B1 0.00 0.00 0.17; H2 -1.32 -0.59 1.23; Mo(s) -1.10 0.53 -1.60; Mo(s) 1.01 -1.39 -1.43; Mo(s) 1.86 1.02 -0.67; Mo(s) -1.03 -2.03 0.06; Mo(s) -3.05 -0.25 0.06"}}, "run_times": ["a search for a fragment's poses with the learned potential PET-MAD (68 atoms): 79 s on 16 vCPUs (AMD EPYC).", "a search for a step's saddles with the learned potential PET-MAD (68 atoms): 299 s on 16 vCPUs (AMD EPYC).", "rev-vdW-DF2 search for a saddle and its ends in our DFT code, with the learned potential PET-MAD choosing the steps (68 atoms): 421 s on 16 vCPUs (AMD EPYC).", "rev-vdW-DF2 relaxation of a slab in our DFT code (66 atoms): 29 s on 16 vCPUs (AMD EPYC).", "rev-vdW-DF2 single point on a slab in our DFT code, with a search for lower electronic states, 3 runs (66 to 68 atoms): 15 to 363 s each on 16 vCPUs (AMD EPYC).", "r²SCAN+rVV10 single point on a slab in our DFT code, with a search for lower electronic states, 2 runs (66 to 68 atoms): 109 to 296 s each on 16 vCPUs (AMD EPYC, Intel Xeon).", "optB88-vdW single point on a slab in our DFT code, with a search for lower electronic states, 2 runs (66 to 68 atoms): 31 to 118 s each on 16 vCPUs (AMD EPYC, Intel Xeon).", "RPBE single point on a slab in our DFT code, with a search for lower electronic states, 2 runs (66 to 68 atoms): 29 to 50 s each on 16 vCPUs (AMD EPYC, Intel Xeon).", "searches for saddles and their ends with a learned potential, and not DFT (68 atoms): 13 s on one shared H100.", "rev-vdW-DF2 force constants of an adsorbate by finite differences in our DFT code (68 atoms): 522 s on 16 vCPUs (Intel Xeon)."]}